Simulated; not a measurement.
{"series": "A free film of polar orthorhombic (Pca2₁) ZrO2 with (100) faces, at its crystal's own lattice, with 2 × (O replaced by 2 F) on each face of the cell", "what_changes": "the thickness", "about": "These values are gathered from the members' own records, and the series may have further members that aren't given here. A pair of members is compared in the methods that have both. The methods disagree on it if two put it in opposite orders, each by more than any stated margin, and it's otherwise too close to tell if one is within that margin. Signs are counted likewise. A percentage is null where the mean size is within the margin. Agreement between methods doesn't show that they're right.", "quantities": [{"quantity": "the mean surface energy of its two faces, against free HF and H2O at 0 K, in J/m²", "methods_and_checks": ["Single points, in VASP unless another code is named, on r²SCAN+rVV10 structures that the learned potential PET-MAD searched, at 0 K with static nuclei. One-shot HSE06 is HSE06's energy and levels on r²SCAN+rVV10's orbitals, without self-consistency. It hasn't been checked against measurements. A search with twice the effort, from another seed, found a lower form, by over 0.02 J/m², in 3 of 34 films with an ending or moved ions that keep their phase. The largest gain was 0.09 J/m², or 8% of their mean surface energy. The records give the forms so found, but a film with no such start may have missed as much."], "members": [{"member": "2 layers", "note": "A film that we count as having left this phase is 0.22 J/m² lower in r²SCAN+rVV10. Any faces with which it leaves its phase are passed over, so its faces needn't be those that it has at other thicknesses. Its polar shift is only rough, and can be off by up to 40% of the crystal's. It's taken from its middle cations' bonded anions alone, as the film is too thin or too rearranged for their whole cages.", "r²SCAN+rVV10": -1.113, "r²SCAN": -1.239, "PBEsol": -1.035, "LDA": -1.16, "one-shot HSE06": -1.1, "HSE06": -1.106}, {"member": "4 layers", "note": "The bare film that its change counts from is only metastable, 0.44 J/m² over one that has left the phase, in r²SCAN+rVV10.", "r²SCAN+rVV10": -1.099, "r²SCAN": -1.237, "PBEsol": -1.034, "LDA": -1.159, "one-shot HSE06": -1.098, "HSE06": -1.105}, {"member": "6 layers", "note": "The bare film that its change counts from is only metastable, 0.03 J/m² over one that has left the phase, in r²SCAN+rVV10.", "r²SCAN+rVV10": -1.098, "r²SCAN": -1.239, "PBEsol": -1.035, "LDA": -1.159, "one-shot HSE06": -1.099, "HSE06": -1.105}, {"member": "8 layers", "r²SCAN+rVV10": -1.099, "r²SCAN": -1.24, "PBEsol": -1.037, "LDA": -1.163, "one-shot HSE06": -1.101, "HSE06": -1.108}], "agreement": {"margin": 0.02, "all methods": {"on_each_member's_sign": {"agree": 4, "disagree": 0}, "on_each_pair's_order": {"agree": 0, "disagree": 0, "too_close_to_tell": 6}}, "r²SCAN against r²SCAN+rVV10": {"on_each_member's_sign": {"agree": 4, "disagree": 0}, "on_each_pair's_order": {"agree": 0, "disagree": 0, "too_close_to_tell": 6}, "mean_difference": -0.137, "mean_absolute_difference_as_percent_of_the_mean_size": 12.4, "mean_absolute_difference_in_changes_between_members_as_percent_of_their_mean_size": null}, "PBEsol against r²SCAN+rVV10": {"on_each_member's_sign": {"agree": 4, "disagree": 0}, "on_each_pair's_order": {"agree": 0, "disagree": 0, "too_close_to_tell": 6}, "mean_difference": 0.067, "mean_absolute_difference_as_percent_of_the_mean_size": 6.1, "mean_absolute_difference_in_changes_between_members_as_percent_of_their_mean_size": null}, "LDA against r²SCAN+rVV10": {"on_each_member's_sign": {"agree": 4, "disagree": 0}, "on_each_pair's_order": {"agree": 0, "disagree": 0, "too_close_to_tell": 6}, "mean_difference": -0.058, "mean_absolute_difference_as_percent_of_the_mean_size": 5.3, "mean_absolute_difference_in_changes_between_members_as_percent_of_their_mean_size": null}, "one-shot HSE06 against r²SCAN+rVV10": {"on_each_member's_sign": {"agree": 4, "disagree": 0}, "on_each_pair's_order": {"agree": 0, "disagree": 0, "too_close_to_tell": 6}, "mean_difference": 0.00275, "mean_absolute_difference_as_percent_of_the_mean_size": 0.4, "mean_absolute_difference_in_changes_between_members_as_percent_of_their_mean_size": null}, "HSE06 against r²SCAN+rVV10": {"on_each_member's_sign": {"agree": 4, "disagree": 0}, "on_each_pair's_order": {"agree": 0, "disagree": 0, "too_close_to_tell": 6}, "mean_difference": -0.00375, "mean_absolute_difference_as_percent_of_the_mean_size": 0.7, "mean_absolute_difference_in_changes_between_members_as_percent_of_their_mean_size": null}}}, {"quantity": "the film's energy over the compound's usual crystal, against free HF and H2O at 0 K, in meV per cation", "methods_and_checks": ["Single points, in VASP unless another code is named, on r²SCAN+rVV10 structures that the learned potential PET-MAD searched, at 0 K with static nuclei. One-shot HSE06 is HSE06's energy and levels on r²SCAN+rVV10's orbitals, without self-consistency. It hasn't been checked against measurements. A search with twice the effort, from another seed, found a lower form, by over 0.02 J/m², in 3 of 34 films with an ending or moved ions that keep their phase. The largest gain was 0.09 J/m², or 8% of their mean surface energy. The records give the forms so found, but a film with no such start may have missed as much."], "members": [{"member": "2 layers", "note": "A film that we count as having left this phase is 0.22 J/m² lower in r²SCAN+rVV10. Any faces with which it leaves its phase are passed over, so its faces needn't be those that it has at other thicknesses. Its polar shift is only rough, and can be off by up to 40% of the crystal's. It's taken from its middle cations' bonded anions alone, as the film is too thin or too rearranged for their whole cages.", "r²SCAN+rVV10": -859.1, "r²SCAN": -944.9, "PBEsol": -778.9, "LDA": -891.9, "one-shot HSE06": -821.0, "HSE06": -825.9}, {"member": "4 layers", "note": "The bare film that its change counts from is only metastable, 0.44 J/m² over one that has left the phase, in r²SCAN+rVV10.", "r²SCAN+rVV10": -406.7, "r²SCAN": -446.9, "PBEsol": -362.9, "LDA": -425.5, "one-shot HSE06": -378.7, "HSE06": -381.0}, {"member": "6 layers", "note": "The bare film that its change counts from is only metastable, 0.03 J/m² over one that has left the phase, in r²SCAN+rVV10.", "r²SCAN+rVV10": -259.3, "r²SCAN": -281.8, "PBEsol": -224.8, "LDA": -270.2, "one-shot HSE06": -231.9, "HSE06": -233.2}, {"member": "8 layers", "r²SCAN+rVV10": -185.9, "r²SCAN": -199.0, "PBEsol": -156.0, "LDA": -193.5, "one-shot HSE06": -158.8, "HSE06": -159.8}], "agreement": {"margin": 3.0, "all methods": {"on_each_member's_sign": {"agree": 4, "disagree": 0}, "on_each_pair's_order": {"agree": 6, "disagree": 0}}, "r²SCAN against r²SCAN+rVV10": {"on_each_member's_sign": {"agree": 4, "disagree": 0}, "on_each_pair's_order": {"agree": 6, "disagree": 0}, "mean_difference": -40.4, "mean_absolute_difference_as_percent_of_the_mean_size": 9.4, "mean_absolute_difference_in_changes_between_members_as_percent_of_their_mean_size": 10.9}, "PBEsol against r²SCAN+rVV10": {"on_each_member's_sign": {"agree": 4, "disagree": 0}, "on_each_pair's_order": {"agree": 6, "disagree": 0}, "mean_difference": 47.1, "mean_absolute_difference_as_percent_of_the_mean_size": 11.0, "mean_absolute_difference_in_changes_between_members_as_percent_of_their_mean_size": 7.4}, "LDA against r²SCAN+rVV10": {"on_each_member's_sign": {"agree": 4, "disagree": 0}, "on_each_pair's_order": {"agree": 6, "disagree": 0}, "mean_difference": -17.5, "mean_absolute_difference_as_percent_of_the_mean_size": 4.1, "mean_absolute_difference_in_changes_between_members_as_percent_of_their_mean_size": 3.9}, "one-shot HSE06 against r²SCAN+rVV10": {"on_each_member's_sign": {"agree": 4, "disagree": 0}, "on_each_pair's_order": {"agree": 6, "disagree": 0}, "mean_difference": 30.2, "mean_absolute_difference_as_percent_of_the_mean_size": 7.0, "mean_absolute_difference_in_changes_between_members_as_percent_of_their_mean_size": 1.6}, "HSE06 against r²SCAN+rVV10": {"on_each_member's_sign": {"agree": 4, "disagree": 0}, "on_each_pair's_order": {"agree": 6, "disagree": 0}, "mean_difference": 27.8, "mean_absolute_difference_as_percent_of_the_mean_size": 6.5, "mean_absolute_difference_in_changes_between_members_as_percent_of_their_mean_size": 1.0}}}, {"quantity": "the film's gap, in eV", "methods_and_checks": ["Single points, in VASP unless another code is named, on r²SCAN+rVV10 structures that the learned potential PET-MAD searched, at 0 K with static nuclei. One-shot HSE06 is HSE06's energy and levels on r²SCAN+rVV10's orbitals, without self-consistency. The crystals' ionisation energies in HSE06, one-shot or self-consistent, against 9 from photoemission on oxides and GaN: 7% off on average (our mark is 10%), and 3 are too large in size; the changes between them are 71% off (mark 50%), and 24 of 27 go the right way. This missed our marks. A search with twice the effort, from another seed, found a lower form, by over 0.02 J/m², in 3 of 34 films with an ending or moved ions that keep their phase. The largest gain was 0.09 J/m², or 8% of their mean surface energy. The records give the forms so found, but a film with no such start may have missed as much. One-shot gaps are wider than self-consistent ones by 10% in TiO2, 32% in CeO2, and within 5% of them in our other compounds that had both."], "members": [{"member": "2 layers", "note": "A film that we count as having left this phase is 0.22 J/m² lower in r²SCAN+rVV10. Any faces with which it leaves its phase are passed over, so its faces needn't be those that it has at other thicknesses. Its polar shift is only rough, and can be off by up to 40% of the crystal's. It's taken from its middle cations' bonded anions alone, as the film is too thin or too rearranged for their whole cages.", "r²SCAN+rVV10": 4.95, "one-shot HSE06": 6.23, "HSE06": 6.14}, {"member": "4 layers", "note": "The bare film that its change counts from is only metastable, 0.44 J/m² over one that has left the phase, in r²SCAN+rVV10.", "r²SCAN+rVV10": 4.63, "one-shot HSE06": 5.87, "HSE06": 5.78}, {"member": "6 layers", "note": "The bare film that its change counts from is only metastable, 0.03 J/m² over one that has left the phase, in r²SCAN+rVV10.", "r²SCAN+rVV10": 4.54, "one-shot HSE06": 5.76, "HSE06": 5.67}, {"member": "8 layers", "r²SCAN+rVV10": 4.48, "one-shot HSE06": 5.71, "HSE06": 5.61}], "agreement": {"margin": 0.05, "all methods": {"on_each_member's_sign": {"agree": 4, "disagree": 0}, "on_each_pair's_order": {"agree": 5, "disagree": 0, "too_close_to_tell": 1}}, "one-shot HSE06 against r²SCAN+rVV10": {"on_each_member's_sign": {"agree": 4, "disagree": 0}, "on_each_pair's_order": {"agree": 5, "disagree": 0, "too_close_to_tell": 1}, "mean_difference": 1.24, "mean_absolute_difference_as_percent_of_the_mean_size": 26.7, "mean_absolute_difference_in_changes_between_members_as_percent_of_their_mean_size": 12.7}, "HSE06 against r²SCAN+rVV10": {"on_each_member's_sign": {"agree": 4, "disagree": 0}, "on_each_pair's_order": {"agree": 6, "disagree": 0}, "mean_difference": 1.15, "mean_absolute_difference_as_percent_of_the_mean_size": 24.7, "mean_absolute_difference_in_changes_between_members_as_percent_of_their_mean_size": 13.3}}}, {"quantity": "the crystal's ionisation energy through the film's faces, as their mean, in eV", "methods_and_checks": ["Single points, in VASP unless another code is named, on r²SCAN+rVV10 structures that the learned potential PET-MAD searched, at 0 K with static nuclei. One-shot HSE06 is HSE06's energy and levels on r²SCAN+rVV10's orbitals, without self-consistency. The crystals' ionisation energies in HSE06, one-shot or self-consistent, against 9 from photoemission on oxides and GaN: 7% off on average (our mark is 10%), and 3 are too large in size; the changes between them are 71% off (mark 50%), and 24 of 27 go the right way. This missed our marks. A search with twice the effort, from another seed, found a lower form, by over 0.02 J/m², in 3 of 34 films with an ending or moved ions that keep their phase. The largest gain was 0.09 J/m², or 8% of their mean surface energy. The records give the forms so found, but a film with no such start may have missed as much. One-shot gaps are wider than self-consistent ones by 10% in TiO2, 32% in CeO2, and within 5% of them in our other compounds that had both."], "members": [{"member": "2 layers", "note": "A film that we count as having left this phase is 0.22 J/m² lower in r²SCAN+rVV10. Any faces with which it leaves its phase are passed over, so its faces needn't be those that it has at other thicknesses. Its polar shift is only rough, and can be off by up to 40% of the crystal's. It's taken from its middle cations' bonded anions alone, as the film is too thin or too rearranged for their whole cages.", "r²SCAN+rVV10": 9.62, "one-shot HSE06": 10.36, "HSE06": 10.5}, {"member": "4 layers", "note": "The bare film that its change counts from is only metastable, 0.44 J/m² over one that has left the phase, in r²SCAN+rVV10.", "r²SCAN+rVV10": 9.39, "one-shot HSE06": 10.13, "HSE06": 10.26}, {"member": "6 layers", "note": "The bare film that its change counts from is only metastable, 0.03 J/m² over one that has left the phase, in r²SCAN+rVV10.", "r²SCAN+rVV10": 9.37, "one-shot HSE06": 10.12, "HSE06": 10.24}, {"member": "8 layers", "r²SCAN+rVV10": 9.38, "one-shot HSE06": 10.13, "HSE06": 10.26}], "agreement": {"margin": 0.05, "all methods": {"on_each_member's_sign": {"agree": 4, "disagree": 0}, "on_each_pair's_order": {"agree": 3, "disagree": 0, "too_close_to_tell": 3}}, "one-shot HSE06 against r²SCAN+rVV10": {"on_each_member's_sign": {"agree": 4, "disagree": 0}, "on_each_pair's_order": {"agree": 3, "disagree": 0, "too_close_to_tell": 3}, "mean_difference": 0.745, "mean_absolute_difference_as_percent_of_the_mean_size": 7.9, "mean_absolute_difference_in_changes_between_members_as_percent_of_their_mean_size": 5.3}, "HSE06 against r²SCAN+rVV10": {"on_each_member's_sign": {"agree": 4, "disagree": 0}, "on_each_pair's_order": {"agree": 3, "disagree": 0, "too_close_to_tell": 3}, "mean_difference": 0.875, "mean_absolute_difference_as_percent_of_the_mean_size": 9.3, "mean_absolute_difference_in_changes_between_members_as_percent_of_their_mean_size": 5.3}}}, {"quantity": "the mean surface stress, in N/m", "methods_and_checks": ["Single points, in VASP unless another code is named, on r²SCAN+rVV10 structures that the learned potential PET-MAD searched, at 0 K with static nuclei. One-shot HSE06 is HSE06's energy and levels on r²SCAN+rVV10's orbitals, without self-consistency. It hasn't been checked against measurements. A search with twice the effort, from another seed, found a lower form, by over 0.02 J/m², in 3 of 34 films with an ending or moved ions that keep their phase. The largest gain was 0.09 J/m², or 8% of their mean surface energy. The records give the forms so found, but a film with no such start may have missed as much."], "members": [{"member": "2 layers", "note": "A film that we count as having left this phase is 0.22 J/m² lower in r²SCAN+rVV10. Any faces with which it leaves its phase are passed over, so its faces needn't be those that it has at other thicknesses. Its polar shift is only rough, and can be off by up to 40% of the crystal's. It's taken from its middle cations' bonded anions alone, as the film is too thin or too rearranged for their whole cages.", "r²SCAN+rVV10": 0.05}, {"member": "4 layers", "note": "The bare film that its change counts from is only metastable, 0.44 J/m² over one that has left the phase, in r²SCAN+rVV10.", "r²SCAN+rVV10": -0.02}, {"member": "6 layers", "note": "The bare film that its change counts from is only metastable, 0.03 J/m² over one that has left the phase, in r²SCAN+rVV10.", "r²SCAN+rVV10": -0.01}, {"member": "8 layers", "r²SCAN+rVV10": -0.09}]}, {"quantity": "the polar shift in the film's middle, as a percentage of the crystal's", "methods_and_checks": ["Single points, in VASP unless another code is named, on r²SCAN+rVV10 structures that the learned potential PET-MAD searched, at 0 K with static nuclei. One-shot HSE06 is HSE06's energy and levels on r²SCAN+rVV10's orbitals, without self-consistency. It hasn't been checked against measurements. A search with twice the effort, from another seed, found a lower form, by over 0.02 J/m², in 3 of 34 films with an ending or moved ions that keep their phase. The largest gain was 0.09 J/m², or 8% of their mean surface energy. The records give the forms so found, but a film with no such start may have missed as much."], "members": [{"member": "2 layers", "note": "A film that we count as having left this phase is 0.22 J/m² lower in r²SCAN+rVV10. Any faces with which it leaves its phase are passed over, so its faces needn't be those that it has at other thicknesses. Its polar shift is only rough, and can be off by up to 40% of the crystal's. It's taken from its middle cations' bonded anions alone, as the film is too thin or too rearranged for their whole cages."}, {"member": "4 layers", "note": "The bare film that its change counts from is only metastable, 0.44 J/m² over one that has left the phase, in r²SCAN+rVV10.", "r²SCAN+rVV10": 103.0}, {"member": "6 layers", "note": "The bare film that its change counts from is only metastable, 0.03 J/m² over one that has left the phase, in r²SCAN+rVV10.", "r²SCAN+rVV10": 101.0}, {"member": "8 layers", "r²SCAN+rVV10": 101.0}]}, {"quantity": "the energy of the change from the bare film, against free HF and H2O at 0 K, in eV for each (O replaced by 2 F)", "methods_and_checks": ["Single points, in VASP unless another code is named, on r²SCAN+rVV10 structures that the learned potential PET-MAD searched, at 0 K with static nuclei. One-shot HSE06 is HSE06's energy and levels on r²SCAN+rVV10's orbitals, without self-consistency. It hasn't been checked against measurements. A search with twice the effort, from another seed, found a lower form, by over 0.02 J/m², in 3 of 34 films with an ending or moved ions that keep their phase. The largest gain was 0.09 J/m², or 8% of their mean surface energy. The records give the forms so found, but a film with no such start may have missed as much."], "members": [{"member": "4 layers", "note": "The bare film that its change counts from is only metastable, 0.44 J/m² over one that has left the phase, in r²SCAN+rVV10.", "r²SCAN+rVV10": -2.599, "r²SCAN": -2.509, "PBEsol": -2.258, "LDA": -2.566, "one-shot HSE06": -2.292, "HSE06": -2.295}, {"member": "6 layers", "note": "The bare film that its change counts from is only metastable, 0.03 J/m² over one that has left the phase, in r²SCAN+rVV10.", "r²SCAN+rVV10": -2.301, "r²SCAN": -2.204, "PBEsol": -2.001, "LDA": -2.326, "one-shot HSE06": -1.985, "HSE06": -1.991}, {"member": "8 layers", "r²SCAN+rVV10": -2.308, "r²SCAN": -2.21, "PBEsol": -2.008, "LDA": -2.336, "one-shot HSE06": -1.992, "HSE06": -1.998}], "agreement": {"margin": 0.03, "all methods": {"on_each_member's_sign": {"agree": 3, "disagree": 0}, "on_each_pair's_order": {"agree": 2, "disagree": 0, "too_close_to_tell": 1}}, "r²SCAN against r²SCAN+rVV10": {"on_each_member's_sign": {"agree": 3, "disagree": 0}, "on_each_pair's_order": {"agree": 2, "disagree": 0, "too_close_to_tell": 1}, "mean_difference": 0.095, "mean_absolute_difference_as_percent_of_the_mean_size": 4.0, "mean_absolute_difference_in_changes_between_members_as_percent_of_their_mean_size": 2.7}, "PBEsol against r²SCAN+rVV10": {"on_each_member's_sign": {"agree": 3, "disagree": 0}, "on_each_pair's_order": {"agree": 2, "disagree": 0, "too_close_to_tell": 1}, "mean_difference": 0.314, "mean_absolute_difference_as_percent_of_the_mean_size": 13.1, "mean_absolute_difference_in_changes_between_members_as_percent_of_their_mean_size": 13.8}, "LDA against r²SCAN+rVV10": {"on_each_member's_sign": {"agree": 3, "disagree": 0}, "on_each_pair's_order": {"agree": 2, "disagree": 0, "too_close_to_tell": 1}, "mean_difference": -0.00667, "mean_absolute_difference_as_percent_of_the_mean_size": 1.2, "mean_absolute_difference_in_changes_between_members_as_percent_of_their_mean_size": 20.5}, "one-shot HSE06 against r²SCAN+rVV10": {"on_each_member's_sign": {"agree": 3, "disagree": 0}, "on_each_pair's_order": {"agree": 2, "disagree": 0, "too_close_to_tell": 1}, "mean_difference": 0.313, "mean_absolute_difference_as_percent_of_the_mean_size": 13.0, "mean_absolute_difference_in_changes_between_members_as_percent_of_their_mean_size": 3.0}, "HSE06 against r²SCAN+rVV10": {"on_each_member's_sign": {"agree": 3, "disagree": 0}, "on_each_pair's_order": {"agree": 2, "disagree": 0, "too_close_to_tell": 1}, "mean_difference": 0.308, "mean_absolute_difference_as_percent_of_the_mean_size": 12.8, "mean_absolute_difference_in_changes_between_members_as_percent_of_their_mean_size": 2.0}}}]}